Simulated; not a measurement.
{"material": "amorphous SiO₂/largely crystalline HfO₂ with an oxide layer of 50% Gd and 50% Ge", "family": "dipole layers between amorphous silica and largely crystalline hafnia", "design": {"dopant": "Ge", "codopant": "Gd", "share": 50}, "added_cations_1e14_per_cm2": {"Gd": 3.63, "Ge": 3.63}, "method": "Learned potentials made this structure. NEP89 quenched the two films, and PET-MAD relaxed them, and then, with every mass set to 25 u, melted the middle of the stack at 5000 K, held it at 3200 K for 4.5 ps, cooled it to 1400 K in 9 ps and then to 100 K, and relaxed it. r²SCAN in VASP at 420 eV (PAW, Γ point, dipole correction) then relaxed it for up to 12 steps, towards 0.12 eV/Å. Atoms tagged 0 stayed where the potentials put them, and those tagged 2 moved as one body. A threshold shift is the vacuum step of a blank, which is the same stack with a layer of HfO₂, less this stack's. The learned potential is poor for open 4f shells, so it melted Y in place of Gd, and only the DFT relaxation tells the two apart. There Gd is trivalent, with its 4f electrons held in the core, so their levels are left out of the gap. Our DFT code has no PAW file of Eu, Gd or Yb with 4f in the core, so VASP calculated these cells. The undoped ones are our DFT code's.", "check_against_measurements": "This method missed its check: for six elements, differences between mean shifts were 0.32 V off, where 0.25 was allowed and predicting no change gives 0.44. That supports a large change's direction, and not its size. The other quantities are unchecked. Measured with Gd alone, in other stacks: about −0.35 V from a cap of unknown dose, though +0.11 V without the gate's silicon overlayer (Caraveo-Frescas et al., Applied Physics Letters, 2012). No measured shift was compared for Ge.", "limits": "There is no silicon channel, gate metal or fixed charge, and the layer was put at the interface by hand. The potentials have no explicit long-range electrostatics. PET-MAD's energies favour large dipoles more than r²SCAN's do, so it probably exaggerates differences between layers. The slab's free faces can set its gap. The melt's height is fixed by an assumed volume for each oxide, which the added thickness mostly repeats.", "note": "This is one small glass. Its step scatters from glass to glass by 0.6 to 1.2 V, depending on the layer, so only the mean of many is a prediction. A state's shares are of its weight inside VASP's PAW spheres, and another division would give other shares.", "zero_of_the_shifts": "The blank only adds HfO₂ to HfO₂, which should shift nothing, yet its vacuum step lies 0.26 ± 0.05 V from that of the stack with no layer, for an unknown cause. So the zero of these shifts is unsure by about that much, and those from the blank were mostly more negative than the measured ones.", "threshold_shift_of_all_cells_V": {"mean": -0.28, "standard_error": 0.069, "cells": 125, "mean_from_the_stack_with_no_layer": -0.024}, "r2SCAN": {"vacuum_step_hafnia_less_silica_eV": -1.866, "slab_gap_eV": 3.38, "highest_filled_state_shares": {"Si": 0.01, "O": 0.96, "Hf": 0.01, "Ge": 0.0, "Gd": 0.02}, "lowest_empty_state_shares": {"Si": 0.0, "O": 0.47, "Hf": 0.12, "Ge": 0.32, "Gd": 0.09}, "threshold_shift_V": -0.226, "largest_force_left_eV_per_angstrom": 0.057, "dopants": {"Gd": {"effective_coordination_number": 5.56, "oxygen_bond_angstrom": 2.304, "share_of_its_oxygens_on_Si": 0.33, "share_of_its_oxygens_on_Hf": 0.57}, "Ge": {"effective_coordination_number": 4.12, "oxygen_bond_angstrom": 1.79, "share_of_its_oxygens_on_Si": 0.07, "share_of_its_oxygens_on_Hf": 0.8}}, "Si_O_Si_bridges": 44, "oxygens_on_one_Si": 8, "O_O_bonds": 0}, "structure_from_the_learned_potentials": {"cell_angstrom": [10.5, 10.5, 29.0], "elements": "Si O Si Si Si O O O O Si O O Si O O O O O Si O O Si O O Si Si O Si O Si O O O O Si O O Si O Si O O O Si Si O Si Si Si O Si O O O Si O O O O O O O O Si O O O O O Si O O O Hf Hf Hf Hf Hf Hf O Hf O Hf O O O O O Hf Hf O O O O Hf O O O Hf O O O O O Hf O O O O Hf Hf Hf Hf O O O O O O O O Hf O Hf O O O Hf O O O O Hf O O O O Hf O Hf O O Hf O Ge O O Gd Ge O O O O O O Ge O O Gd Gd Gd O O O Ge O", "tags": "1111011000111011111000110010011000100100011110010011110001100100001101111212212111112121222112222111121212112122121122111121122111221122222212221111111111111111111111", "positions_angstrom": [[9.263, 10.081, 10.877], [8.195, 10.238, 12.083], [6.222, 7.863, 11.899], [2.681, 7.909, 9.224], [8.864, 7.868, 6.272], [0.706, 5.399, 10.553], [2.164, 7.594, 10.701], [5.533, 2.681, 6.609], [7.373, 4.471, 5.969], [2.384, 2.802, 8.825], [4.589, 1.184, 13.209], [9.194, 3.751, 10.142], [4.639, 5.18, 11.68], [10.433, 10.126, 8.5], [3.303, 9.397, 9.178], [0.156, 3.445, 12.256], [9.112, 8.577, 10.201], [3.214, 1.618, 9.553], [8.007, 7.627, 9.415], [9.747, 3.645, 5.32], [7.304, 3.575, 8.413], [9.928, 2.061, 5.701], [5.148, 6.689, 12.024], [0.23, 10.086, 11.647], [4.35, 5.27, 8.729], [6.373, 3.944, 7.12], [2.884, 10.119, 12.048], [0.784, 9.171, 7.488], [3.167, 4.187, 8.61], [1.721, 6.26, 11.519], [0.913, 6.739, 12.781], [6.188, 0.344, 5.591], [8.029, 0.079, 7.436], [1.421, 7.861, 8.174], [0.196, 3.883, 10.715], [2.064, 2.247, 7.362], [4.922, 0.519, 7.943], [8.327, 0.294, 13.639], [10.311, 8.581, 6.351], [8.949, 4.845, 6.102], [3.718, 6.763, 8.809], [1.276, 9.362, 13.978], [3.589, 6.144, 18.006], [8.495, 4.568, 8.967], [4.11, 0.295, 9.319], [1.906, 10.106, 6.805], [2.13, 1.106, 6.228], [0.09, 2.489, 13.555], [5.07, 1.144, 6.443], [5.334, 5.141, 7.461], [4.483, 0.016, 12.168], [5.397, 9.161, 12.617], [5.03, 0.216, 10.643], [8.106, 6.018, 9.599], [7.746, 10.481, 5.83], [3.649, 1.097, 5.645], [9.071, 6.394, 5.597], [5.106, 4.943, 10.116], [3.645, 3.555, 18.053], [9.815, 1.931, 7.33], [0.899, 1.515, 5.23], [1.314, 1.408, 13.332], [9.45, 4.824, 7.659], [9.256, 0.728, 8.268], [8.181, 7.773, 7.757], [7.981, 8.925, 5.39], [3.006, 5.287, 11.76], [8.9, 0.826, 9.859], [8.751, 1.072, 5.113], [1.451, 10.43, 12.689], [6.671, 8.028, 10.313], [1.091, 2.937, 9.763], [1.765, 3.733, 19.833], [7.049, 9.117, 23.458], [5.397, 7.934, 18.114], [8.799, 6.533, 22.359], [5.296, 1.281, 22.356], [3.549, 4.906, 19.821], [5.296, 6.531, 22.36], [10.242, 0.966, 18.32], [6.757, 5.314, 16.29], [5.331, 1.068, 20.137], [10.308, 4.86, 16.178], [7.34, 1.601, 18.374], [1.795, 10.412, 23.827], [0.297, 6.06, 18.18], [0.052, 5.124, 21.88], [10.207, 3.421, 18.047], [0.048, 9.12, 23.459], [1.796, 6.531, 22.363], [0.044, 10.374, 21.875], [1.826, 0.96, 20.115], [5.371, 9.013, 19.957], [3.545, 10.369, 21.872], [0.048, 3.868, 23.46], [7.048, 2.394, 22.069], [1.795, 2.718, 23.884], [5.156, 6.216, 20.226], [9.004, 7.245, 18.452], [1.895, 6.275, 20.172], [8.824, 0.997, 20.287], [8.799, 7.969, 23.886], [1.825, 4.594, 16.388], [5.296, 10.41, 23.829], [6.997, 10.251, 19.63], [0.048, 7.65, 22.068], [6.011, 7.285, 16.166], [1.842, 7.898, 16.328], [8.795, 10.41, 23.833], [3.55, 10.078, 19.808], [8.798, 1.282, 22.358], [3.548, 9.117, 23.457], [10.47, 10.03, 19.746], [1.797, 7.971, 23.887], [3.774, 0.913, 18.185], [3.529, 8.767, 18.194], [7.049, 10.367, 21.873], [3.546, 7.644, 22.071], [0.043, 8.598, 18.22], [8.949, 6.22, 20.172], [2.136, 0.495, 16.215], [6.886, 5.057, 19.764], [0.047, 2.402, 22.066], [5.41, 2.41, 18.491], [8.586, 5.654, 17.168], [7.048, 7.644, 22.07], [8.794, 5.16, 23.83], [1.83, 7.589, 18.426], [5.276, 3.697, 20.068], [4.774, 4.702, 15.675], [5.297, 2.718, 23.883], [3.544, 5.117, 21.877], [0.062, 4.776, 19.757], [8.641, 3.7, 19.892], [7.045, 5.118, 21.875], [3.546, 2.395, 22.069], [5.295, 5.159, 23.833], [3.546, 3.866, 23.46], [8.799, 2.718, 23.886], [1.794, 1.283, 22.355], [6.428, 4.152, 17.933], [5.298, 7.969, 23.883], [7.048, 3.866, 23.458], [1.797, 5.161, 23.839], [2.197, 9.311, 15.475], [5.231, 4.078, 12.631], [1.785, 8.964, 19.966], [9.705, 7.677, 13.547], [8.966, 2.213, 18.878], [9.907, 6.376, 15.111], [8.747, 9.484, 14.523], [6.466, 9.544, 17.714], [6.909, 0.674, 14.284], [8.598, 8.987, 19.671], [7.385, 7.665, 13.026], [3.467, 4.833, 16.76], [7.383, 4.117, 14.991], [9.254, 1.588, 13.547], [6.441, 8.977, 14.775], [1.66, 2.179, 18.255], [5.78, 2.757, 14.178], [4.084, 9.592, 15.457], [0.054, 3.333, 14.907], [5.055, 1.89, 16.258], [3.932, 0.602, 16.406], [6.975, 6.79, 18.64]]}, "structure_after_r2SCAN": {"cell_angstrom": [10.5, 10.5, 29.0], "elements": "Si O Si Si Si O O O O Si O O Si O O O O O Si O O Si O O Si Si O Si O Si O O O O Si O O Si O Si O O O Si Si O Si Si Si O Si O O O Si O O O O O O O O Si O O O O O Si O O O Hf Hf Hf Hf Hf Hf O Hf O Hf O O O O O Hf Hf O O O O Hf O O O Hf O O O O O Hf O O O O Hf Hf Hf Hf O O O O O O O O Hf O Hf O O O Hf O O O O Hf O O O O Hf O Hf O O Hf O Ge O O Gd Ge O O O O O O Ge O O Gd Gd Gd O O O Ge O", "tags": "1111011000111011111000110010011000100100011110010011110001100100001101111212212111112121222112222111121212112122121122111121122111221122222212221111111111111111111111", "positions_angstrom": [[9.326, 10.018, 10.802], [8.348, 10.026, 12.092], [6.256, 7.797, 11.89], [2.678, 7.906, 9.227], [8.864, 7.868, 6.272], [0.709, 5.39, 10.559], [2.166, 7.565, 10.705], [5.533, 2.681, 6.609], [7.373, 4.471, 5.969], [2.384, 2.802, 8.825], [4.551, 1.039, 13.253], [9.193, 3.733, 10.137], [4.682, 5.129, 11.621], [10.433, 10.126, 8.5], [3.313, 9.392, 9.187], [0.174, 3.414, 12.225], [9.165, 8.511, 10.148], [3.216, 1.616, 9.562], [8.023, 7.596, 9.395], [9.747, 3.645, 5.32], [7.304, 3.575, 8.413], [9.928, 2.061, 5.701], [5.182, 6.623, 12.024], [0.334, 10.097, 11.445], [4.35, 5.27, 8.729], [6.373, 3.944, 7.12], [2.944, 10.011, 11.96], [0.784, 9.171, 7.488], [3.167, 4.187, 8.61], [1.768, 6.21, 11.515], [1.039, 6.634, 12.844], [6.188, 0.344, 5.591], [8.029, 0.079, 7.436], [1.421, 7.861, 8.174], [0.197, 3.872, 10.693], [2.064, 2.247, 7.362], [4.922, 0.519, 7.943], [8.422, 0.166, 13.616], [10.311, 8.581, 6.351], [8.949, 4.845, 6.102], [3.718, 6.763, 8.809], [1.237, 9.302, 13.792], [3.582, 5.984, 17.748], [8.498, 4.553, 8.962], [4.12, 0.296, 9.321], [1.906, 10.106, 6.805], [2.13, 1.106, 6.228], [0.156, 2.388, 13.46], [5.07, 1.144, 6.443], [5.334, 5.141, 7.461], [4.52, -0.075, 12.142], [5.44, 9.096, 12.577], [5.069, 0.222, 10.633], [8.12, 5.996, 9.605], [7.746, 10.481, 5.83], [3.649, 1.097, 5.645], [9.071, 6.394, 5.597], [5.166, 4.943, 10.07], [3.659, 3.394, 17.808], [9.815, 1.931, 7.33], [0.899, 1.515, 5.23], [1.41, 1.363, 13.184], [9.45, 4.824, 7.659], [9.256, 0.728, 8.268], [8.181, 7.773, 7.757], [7.981, 8.925, 5.39], [3.052, 5.226, 11.681], [8.87, 0.788, 9.857], [8.751, 1.072, 5.113], [1.503, 10.383, 12.537], [6.702, 7.999, 10.312], [1.08, 2.929, 9.739], [1.732, 3.591, 19.524], [7.022, 8.938, 23.162], [5.335, 7.673, 17.998], [8.772, 6.354, 22.063], [5.27, 1.102, 22.06], [3.522, 4.726, 19.544], [5.27, 6.352, 22.064], [10.198, 0.803, 18.018], [6.762, 5.158, 16.085], [5.309, 0.906, 19.875], [10.259, 4.734, 16.03], [7.294, 1.425, 18.096], [1.769, 10.233, 23.531], [0.276, 5.91, 17.921], [0.025, 4.945, 21.583], [10.151, 3.279, 17.792], [0.021, 8.941, 23.162], [1.77, 6.352, 22.067], [0.017, 10.195, 21.578], [1.789, 0.797, 19.808], [5.347, 8.874, 19.714], [3.519, 10.19, 21.576], [0.021, 3.688, 23.164], [7.022, 2.215, 21.772], [1.768, 2.539, 23.588], [5.105, 6.086, 19.91], [8.984, 7.107, 18.213], [1.877, 6.114, 19.902], [8.8, 0.839, 20.005], [8.772, 7.79, 23.589], [1.797, 4.401, 16.246], [5.27, 10.231, 23.533], [6.968, 10.071, 19.337], [0.022, 7.471, 21.772], [5.974, 7.078, 16.057], [1.818, 7.76, 16.106], [8.769, 10.231, 23.537], [3.509, 9.923, 19.529], [8.772, 1.103, 22.062], [3.521, 8.938, 23.161], [10.461, 9.891, 19.462], [1.77, 7.792, 23.591], [3.781, 0.736, 17.921], [3.504, 8.575, 17.988], [7.023, 10.188, 21.577], [3.52, 7.464, 21.775], [0.031, 8.443, 17.986], [8.972, 6.064, 19.919], [2.137, 0.38, 15.958], [6.889, 4.878, 19.487], [0.02, 2.223, 21.769], [5.383, 2.244, 18.256], [8.532, 5.444, 17.06], [7.022, 7.465, 21.773], [8.768, 4.981, 23.534], [1.799, 7.435, 18.191], [5.256, 3.556, 19.823], [4.796, 4.53, 15.449], [5.271, 2.539, 23.586], [3.517, 4.938, 21.581], [0.024, 4.612, 19.488], [8.598, 3.531, 19.628], [7.018, 4.939, 21.578], [3.52, 2.216, 21.773], [5.269, 4.98, 23.536], [3.519, 3.687, 23.164], [8.772, 2.539, 23.59], [1.768, 1.104, 22.058], [6.398, 3.986, 17.696], [5.271, 7.79, 23.587], [7.021, 3.687, 23.162], [1.77, 4.982, 23.543], [2.201, 9.17, 15.259], [5.28, 3.973, 12.497], [1.754, 8.813, 19.712], [9.735, 7.617, 13.447], [8.923, 2.042, 18.586], [9.802, 6.297, 15.045], [8.813, 9.405, 14.578], [6.433, 9.307, 17.462], [6.982, 0.582, 14.17], [8.582, 8.848, 19.4], [7.405, 7.579, 13.025], [3.461, 4.664, 16.508], [7.509, 4.005, 14.819], [9.355, 1.44, 13.436], [6.481, 8.888, 14.814], [1.622, 2.049, 17.882], [5.88, 2.64, 14.02], [4.074, 9.428, 15.273], [0.081, 3.174, 14.839], [5.08, 1.767, 16.069], [3.935, 0.49, 16.134], [6.995, 6.663, 18.497]]}, "run_times": ["melt and quench of 2 cells with the learned potential PET-MAD, 64 runs (166 atoms): 2,104 to 4,694 s each on 4 vCPUs (AMD EPYC, Intel Xeon).", "r²SCAN relaxation in VASP, 128 runs (166 atoms): 551 to 18,823 s each on 16 vCPUs (AMD EPYC, Intel Xeon).", "HSE06 single point in VASP, 4 runs (166 atoms): 1,430 to 2,333 s each on 16 vCPUs (AMD EPYC, Intel Xeon)."]}